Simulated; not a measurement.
{"formula": "KIF", "space_group": "I4/mmm", "property": "relaxed structure and formation energy", "method": {"name": "r²SCAN+rVV10", "program": "dft"}, "notes": ["A learned potential took the relaxation's first steps, and DFT finished it. No distortion of lower symmetry was looked for, except any that an order of spins or orbitals brings, so the crystal may be unstable against one.", "The values with spin–orbit coupling rest on a further run, with no atom moved. All the others leave it out.", "The hull is built from a list of measured and predicted phases of these elements, in the same method. Most of those were relaxed by a learned potential and then loosely by DFT, which in a few left the potential's cell as it was.", "The formation energy is relative to bcc K, solid I₂ and F₂ molecules.", "Our list of phases has no other structure of this formula, so none was compared.", "The gap of a halide in r²SCAN+rVV10 is typically 25 to 35% too narrow, by our tests."], "structure": {"cell": {"a": 3.971, "c": 20.497}, "sites": [["K", "4e", 0, 0, 0.1815], ["I", "4e", 0, 0, 0.4333], ["F", "4e", 0, 0, 0.306]], "relaxed_in": "r²SCAN+rVV10", "before_relaxation": {"source": "a calculated one from the Alexandria database", "space_group": "I4/mmm", "cell": {"a": 4.108, "c": 20.742}, "sites": [["K", "4e", 0, 0, 0.1813], ["I", "4e", 0, 0, 0.4335], ["F", "4e", 0, 0, 0.307]]}}, "values": {"formation_energy_eV_per_atom": -1.913, "energy_above_hull_meV_per_atom": 65, "cohesive_energy_eV_per_atom": 3.0, "band_gap_eV": 1.25, "gap_is_direct": false, "least_direct_gap_eV": 1.53, "density_g_per_cm3": 3.8, "volume_Å3_per_atom": 26.94, "magnetic_order": "none", "formation_energy_with_spin_orbit_eV_per_atom": -1.911, "band_gap_with_spin_orbit_eV": 1.21, "least_direct_gap_with_spin_orbit_eV": 1.21, "dimensions_of_bonding": 3, "is_polar": false, "nearest_neighbours_Å": {"K–F": 2.55, "I–F": 2.61}, "neighbours": {"K": "5 F (1 at 2.55 and 4 at 2.82 Å) and 4 I at 3.66 Å", "I": "1 F at 2.61 Å, 1 I at 2.74 Å (F–I–I 180°) and 4 K at 3.66 Å", "F": "5 K (1 at 2.55 and 4 at 2.82 Å) and 1 I at 2.61 Å"}, "shortest_distances_of_other_pairs_Å": {"K–K": 3.97}, "lowest_mixture_of_other_formulas": [{"formula": "KF", "space_group": "Fm-3m", "share_of_atoms": 0.667, "formation_energy_eV_per_atom": -2.967, "structure_is_from": "the Materials Project"}, {"formula": "I2", "share_of_atoms": 0.333}], "energy_above_that_mixture_meV_per_atom": 65}, "notes_on_the_results": {"notes": ["No moments survive from a start with parallel spins.", "The band gap is indirect, from the zone-boundary point k = (0.5, 0, 0.5) to the zone-boundary point k = (0, 0, 1). The least direct gap lies at the zone-boundary point k = (0, 0, 1). Here k is in the reciprocal axes of the conventional cell."], "on_the_method": {"known_error": "On compounds with a large volume per atom in our tests, it missed measured formation enthalpies by 0.06 eV per atom and volumes by 1.7% on average. Its competing phases and elements may have used any of our builds. Put on one zero, their energies agreed within 0.13 meV per atom in nine of ten, but about one magnetic run in fifty ended in another state."}}, "run_times": {"relaxation_and_ground_state": ["The learned potential PET-MAD, first guess at the structure, which DFT may not use (6 atoms): 15 s on 4 vCPUs (AMD EPYC).", "r²SCAN+rVV10 single point, 3 runs (6 atoms): from 6 s (49 k-points) to 14 s (64 k-points, spin-polarised) on 4 vCPUs (Intel Xeon), summing to 33 s.", "r²SCAN+rVV10 relaxation (6 atoms, 64 k-points, 6 steps): 15 s on 4 vCPUs (Intel Xeon).", "r²SCAN+rVV10 single point with band energies, 3 runs (6 atoms, 64 k-points): from 9 s (bands at 16 k-points) to 14 s (bands at 57 k-points) on 4 vCPUs (Intel Xeon), summing to 32 s.", "r²SCAN+rVV10+SOC single point with band energies (6 atoms, 49 k-points, bands at 8 k-points): 14 s on 4 vCPUs (Intel Xeon).", "Together these used 7.3 vCPU-minutes."]}}